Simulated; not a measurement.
{"subject": "Segregation of Al in place of Si to the (113) twin boundary of TiSi2 (C54)", "series": ["Guests in place of Si at the (113) twin boundary of TiSi2 (C54), in which the guest changes", "Al in place of Si at the grain boundaries of TiSi2 (C54), in which the boundary changes"], "method": "Plane-wave PAW r²SCAN, at a cutoff of 360 eV, with no spin–orbit coupling, zero-point energy or entropy. The periodic cell has 144 sites and one guest for every 0.72 nm² of the boundary, 8.3 Å from its images. Its size is fixed, and its second boundary, whose atoms are held, is 14.3 Å away. The learned potential PET-MAD proposed forms at the boundary from 69 starts. r²SCAN relaxed 7 of those forms, mostly the likeliest to be lowest. The perfect crystal, in a cell of 96 sites, was searched likewise. Throughout, the perfect crystal included, the guest replaces one Si atom. It may prefer another sort of site, which isn't compared here. A guest beside a vacancy wasn't tried, and a large one may lie lower there. Relaxations ran to 0.015 eV/Å, looser than the program's default, on 5 k-points with a Gaussian smearing of 0.25 eV. Each energy is a single point on 28 k-points, at a smearing of 0.15 eV, with a search for lower electronic states, extrapolated to no smearing. In those the program solves a few k-points and interpolates to the rest, which isn't its default, and the search's trials take a coarser mesh. The other cells' meshes are about as dense. The other methods are such single points on r²SCAN's lowest structures, scaled to their own volume of TiSi2: PBEsol (330 eV, lengths × 0.996) and RPBE (330 eV, lengths × 1.0114). Neighbours are an element's atoms up to 1.25 times as far as its nearest. A segregation energy is a form's energy less that of the guest's lowest form in the perfect crystal, so a negative one means that the boundary binds it. Whether the guest would dissolve or precipitate isn't tested.", "known_errors": "In our tests on 6 cases in conducting compounds, twice the area moved the lowest segregation energy by 0.03 eV on average (3% of the mean size, and at most 0.05 eV), and the change in the work of separation by 0.02 eV on average (2% of the mean size, and at most 0.03 eV). Harder searches on other potentials found a form over 0.05 eV lower, in the bulk or at the boundary, in 1 of 20 random cases, and on the faces in 1 of 20. The wider cells were of NiAl, RuAl and TiN, the searches were in those, ZrN and TaN, and neither had a silicide or an antisite.", "lab_check": "Too few measurements could be compared to pass or fail our segregation energies in conducting compounds. Against the only one, a loosely measured free energy in NiAl, r²SCAN bound the guest too strongly, by 438% of the measured size.", "clean_boundary": {"method": "r²SCAN", "crystal": "C54", "disorientation_deg": 68.98, "energy_J_m2": 1.369, "excess_volume_A": 0.21, "work_of_separation_J_m2": 2.84, "roomiest_hole_radius_A": 2.13, "roomiest_hole_radius_in_the_bulk_A": 1.74, "repeat_in_coincidence_cells": 1, "found_by": "A search of 7,218 trials on interatomic potentials, ranked by the learned PET-MAD, varied the grains' slide, the boundary's number of atoms and its repeat, at the crystal's composition. r²SCAN relaxed the lowest candidates, and this is the lowest of those that ended soundly, or the simplest that ties with it. Another form lies within 3% of its energy."}, "in_the_perfect_crystal": [{"form": "in place of Si", "r²SCAN": {"site_without_the_guest": {"neighbours": "5 Si at a mean 2.66 Å and 5 Ti at a mean 2.67 Å", "Voronoi_volume_A3": 13.9}, "guest_to_neighbours_A": {"Si": [2.55, 2.55, 2.71, 2.73, 2.74, 3.14, 3.14, 3.16, 3.17], "Ti": [2.6, 2.61, 2.79, 2.79, 2.81]}, "guest_Voronoi_volume_A3": 14.2, "largest_move_of_the_host_A": 0.07, "guest_Bader_charge_e": 0.98}}], "at_the_boundary": [{"form": "in place of Si, 1.0 Å from the plane (the roomiest site)", "such_places_per_nm2": 2.79, "r²SCAN": {"site_without_the_guest": {"neighbours": "7 Si at a mean 2.86 Å and 5 Ti at a mean 2.83 Å", "Voronoi_volume_A3": 15.9}, "guest_to_neighbours_A": {"Si": [2.68, 2.73, 2.79, 2.81, 2.85, 2.87, 2.9, 3.15], "Ti": [2.8, 2.82, 2.88, 2.94, 2.99]}, "guest_Voronoi_volume_A3": 16.1, "largest_move_of_the_host_A": 0.12, "guest_Bader_charge_e": 0.94, "segregation_energy_eV": -0.69}}, {"form": "in place of Si, 2.1 Å from the plane", "such_places_per_nm2": 2.79, "r²SCAN": {"site_without_the_guest": {"neighbours": "7 Si at a mean 2.74 Å and 5 Ti at a mean 2.70 Å", "Voronoi_volume_A3": 13.8}, "guest_to_neighbours_A": {"Si": [2.56, 2.61, 2.62, 2.74, 2.74, 2.87, 3.02], "Ti": [2.65, 2.67, 2.71, 2.86, 2.88]}, "guest_Voronoi_volume_A3": 14.3, "largest_move_of_the_host_A": 0.15, "guest_Bader_charge_e": 1.13, "segregation_energy_eV": -0.27}}, {"form": "in place of Si, 1.8 Å from the plane", "such_places_per_nm2": 2.79, "r²SCAN": {"site_without_the_guest": {"neighbours": "6 Si at a mean 2.78 Å and 5 Ti at a mean 2.71 Å", "Voronoi_volume_A3": 15.1}, "guest_to_neighbours_A": {"Si": [2.57, 2.64, 2.7, 2.77, 2.83, 3.01], "Ti": [2.64, 2.74, 2.75, 2.78, 2.92]}, "guest_Voronoi_volume_A3": 15.5, "largest_move_of_the_host_A": 0.11, "guest_Bader_charge_e": 0.94, "segregation_energy_eV": -0.26}}, {"form": "in place of Si, 2.1 Å from the plane", "such_places_per_nm2": 2.79, "r²SCAN": {"site_without_the_guest": {"neighbours": "5 Ti at a mean 2.66 Å and 6 Si at a mean 2.82 Å", "Voronoi_volume_A3": 14.6}, "guest_to_neighbours_A": {"Ti": [2.58, 2.68, 2.74, 2.8, 2.85], "Si": [2.59, 2.66, 2.71, 2.76, 2.9, 3.0, 3.08, 3.24]}, "guest_Voronoi_volume_A3": 14.9, "largest_move_of_the_host_A": 0.14, "guest_Bader_charge_e": 0.85, "segregation_energy_eV": -0.24}}, {"form": "in place of Si, 0.5 Å from the plane", "such_places_per_nm2": 2.79, "r²SCAN": {"site_without_the_guest": {"neighbours": "4 Ti at a mean 2.56 Å and 6 Si at a mean 2.77 Å", "Voronoi_volume_A3": 14.4}, "guest_to_neighbours_A": {"Ti": [2.52, 2.53, 2.71, 2.79], "Si": [2.56, 2.59, 2.6, 2.63, 2.93, 3.01, 3.1, 3.14]}, "guest_Voronoi_volume_A3": 14.6, "largest_move_of_the_host_A": 0.09, "guest_Bader_charge_e": 1.02, "segregation_energy_eV": -0.24}}, {"form": "in place of Si, 3.5 Å from the plane", "such_places_per_nm2": 2.79, "r²SCAN": {"site_without_the_guest": {"neighbours": "5 Ti at a mean 2.67 Å and 7 Si at a mean 2.78 Å", "Voronoi_volume_A3": 13.9}, "guest_to_neighbours_A": {"Si": [2.59, 2.6, 2.72, 2.74, 2.77, 2.87, 3.04, 3.18], "Ti": [2.63, 2.66, 2.77, 2.8, 2.81]}, "guest_Voronoi_volume_A3": 14.4, "largest_move_of_the_host_A": 0.17, "guest_Bader_charge_e": 1.01, "segregation_energy_eV": -0.23}}, {"form": "in place of Si, 0.8 Å from the plane (the tightest site)", "such_places_per_nm2": 2.79, "r²SCAN": {"site_without_the_guest": {"neighbours": "5 Si at a mean 2.67 Å and 5 Ti at a mean 2.57 Å", "Voronoi_volume_A3": 13.5}, "guest_to_neighbours_A": {"Si": [2.5, 2.51, 2.54, 2.82, 2.86], "Ti": [2.6, 2.61, 2.61, 2.62, 2.68]}, "guest_Voronoi_volume_A3": 13.9, "largest_move_of_the_host_A": 0.12, "guest_Bader_charge_e": 0.68, "segregation_energy_eV": 0.25}}], "lowest_form": {"segregation_energy_eV": {"r²SCAN": -0.69, "PBEsol": -0.71, "RPBE": -0.64}, "agreement": "The methods agree on the sign. In r²SCAN, PBEsol and RPBE the boundary binds the guest. They span 0.07 eV, or 10% of the largest."}, "cohesion": {"method": "The cell is parted at a weak cut, though not the weakest, by 13 Å of vacuum, with a dipole correction, and relaxed. The change in the work of separation is the guest's energy on the faces less that in its lowest form at the boundary (Rice and Wang's measure), so a positive one strengthens it and a negative one embrittles it. This is ideal brittle parting, with no plasticity, and it matters only as far as the guest gathers there. r²SCAN relaxed 4 of the potential's forms on the faces.", "lab_check": "Too few measurements could be compared to pass or fail our changes to cohesion in conducting compounds. r²SCAN had the right sign for 0 of 2 guests that mechanical tests find to strengthen NiAl's boundaries, or for 2 of 2 with the guest left where the cut finds it. No other compound was checked.", "doubts": ["Some of these results are doubtful; see the notes after them."], "with_the_guest_in_its_lowest_form_on_or_just_under_either_face": {"form": "in place of Si, 0.4 Å beneath the outermost plane of a face that ends in Si, though open to the vacuum", "r²SCAN": {"site_without_the_guest": {"neighbours": "4 Si at a mean 2.61 Å and 3 Ti at a mean 2.69 Å"}, "guest_to_neighbours_A": {"Si": [2.63, 2.64, 2.7, 2.71, 3.15, 3.23], "Ti": [2.76, 2.77, 2.9]}, "largest_move_of_the_host_A": 0.14, "guest_Bader_charge_e": 1.08, "change_in_work_function_eV": -0.06, "segregation_energy_eV": -0.59}, "change_in_work_of_separation_eV_per_guest": {"r²SCAN": 0.1, "PBEsol": 0.09, "RPBE": 0.12}, "at_this_coverage": {"r²SCAN": {"J_m2": 0.02, "percent_of_the_clean_work": 0.8}}, "agreement": "The methods agree on the sign. In r²SCAN, PBEsol and RPBE it raises the work of this parting, which may not be the easiest. They span 0.03 eV, or 25% of the largest."}, "with_the_guest_left_where_that_cut_finds_it": "the same form", "notes_on_the_results": {"doubts": ["So its faces are metastable, and the value of a guest that disturbs them is unsure by up to about 0.5 eV."]}}, "structure": {"about": "The lowest form at the boundary, relaxed in r²SCAN, in Å, from the guest outwards. The boundary is normal to z.", "cell": [[9.515, 0.0, 0.0], [3.6, 7.522, 0.0], [0.0, 0.0, 28.52]], "atoms": "Al 0.00 0.00 0.00; Si 2.33 1.30 -0.20; Si 0.02 2.41 1.28; Si -2.46 1.29 -0.19; Ti -0.01 2.45 -1.35; Si 0.01 -2.06 1.91; Ti -2.38 -0.96 1.17; Si -2.27 -1.14 -1.31; Si 0.02 0.25 -2.86; Ti 0.01 0.26 2.87; Si 2.33 -1.11 -1.32; Ti 2.52 -0.98 1.16; Ti 0.00 -2.14 -2.09; Si 1.22 -2.90 -0.02; Si 2.35 1.38 2.20; Si -2.38 1.39 2.20; Si -2.24 1.32 -2.46; Si 2.53 1.31 -2.47; Ti -2.35 3.71 0.51; Si -2.34 -0.93 3.69; Ti 2.42 3.73 0.48; Si 2.43 -0.93 3.69; Ti 2.36 -0.91 -3.76; Ti -2.40 -0.91 -3.75; Si -3.53 -2.92 0.01; Si 4.75 0.21 0.19; Si -2.28 -3.31 -2.61; Ti -1.13 3.15 3.49; Si 2.38 -3.28 2.70; Si -2.39 -3.30 2.68; Si -0.02 -2.01 4.44; Si 2.48 -3.32 -2.62; Si 1.22 1.99 4.31; Si -1.21 3.25 -3.51; Ti 1.16 2.05 -4.36; Si 0.01 -2.01 -4.58; Si -1.20 0.88 5.03; Si -1.16 0.87 -5.12; Ti 4.76 2.39 -1.32; Si -4.72 -2.11 1.97; Si 4.80 2.46 1.31; Ti 4.77 0.26 2.86; Ti -4.78 -2.05 -2.00; Si 4.77 0.26 -2.99; Si -3.54 1.99 4.31; Ti 3.62 3.15 3.48; Ti 1.20 -0.26 5.82; Si 3.55 3.23 -3.54; Si 1.13 -0.21 -5.90; Ti -3.59 2.06 -4.38; Si 3.55 0.89 5.03; Si 3.59 0.87 -5.14; Si 2.33 -3.12 -5.28; Ti 2.37 -3.16 5.24; Ti -2.38 -3.17 5.23; Si -2.43 -3.12 -5.27; Ti -3.56 -0.26 5.82; Si -4.78 -2.03 4.46; Si -1.15 -1.41 6.61; Si -4.74 -2.01 -4.55; Si -1.14 3.20 6.03; Si -3.62 -0.21 -5.90; Ti -1.22 -1.37 -6.69; Ti -1.19 3.24 -6.08; Si 1.17 2.10 6.81; Si 1.21 2.10 -6.90; Si 3.60 -1.41 6.61; Ti 3.54 -1.37 -6.69; Ti -1.18 0.94 7.57; Si 3.61 3.20 6.03; Ti 3.57 3.23 -6.10; Si -1.25 0.99 -7.65; Si 1.15 -2.53 7.36; Si 1.19 -2.52 -7.46; Si -3.58 2.10 6.81; Si -3.55 2.10 -6.91; Ti 3.58 0.94 7.57; Si 1.23 -0.22 8.36; Si 3.51 0.98 -7.66; Ti 1.16 -0.16 -8.45; Si -3.60 -2.53 7.36; Si -3.57 -2.52 -7.45; Ti -1.20 -3.67 8.18; Si -3.53 -0.22 8.36; Si -1.26 -3.62 -8.23; Ti -3.60 -0.16 -8.45; Si -1.23 -1.30 9.12; Si 0.04 2.69 8.99; Si -1.20 -1.31 -9.24; Ti -0.02 2.74 -9.03; Si 3.53 -1.30 9.13; Si 3.56 -1.31 -9.24; Si 2.35 1.59 9.70; Si -2.41 1.59 9.70; Si -2.38 1.60 -9.81; Si 2.38 1.60 -9.81; Ti 1.20 -2.48 9.90; Si 1.13 -2.42 -9.95; Ti 0.00 0.48 10.51; Si 4.80 2.69 8.99; Ti 4.74 2.74 -9.03; Si -0.07 0.50 -10.58; Ti -5.96 -3.67 8.18; Ti -3.56 -2.48 9.90; Si -6.01 -3.62 -8.23; Si -3.62 -2.42 -9.95; Si -1.18 -3.68 10.75; Ti -1.26 -3.58 -10.77; Ti 4.76 0.49 10.51; Si 2.36 -0.68 11.29; Si -2.40 -0.68 11.29; Si 4.69 0.50 -10.58; Ti 2.34 -0.68 -11.41; Ti -2.41 -0.68 -11.41; Si -0.03 2.86 -11.57; Si -0.16 -1.75 11.80; Si -0.10 2.89 11.65; Si 0.00 -1.81 -12.06; Ti -2.36 1.65 12.24; Ti 2.40 1.65 12.24; Si 2.33 1.68 -12.32; Si -2.43 1.68 -12.32; Si -5.94 -3.68 10.75; Si 4.73 2.86 -11.57; Ti -6.02 -3.58 -10.77; Si 4.65 2.89 11.65; Si -4.91 -1.75 11.80; Si -0.01 0.70 12.94; Si -4.76 -1.81 -12.06; Ti -0.11 0.55 -13.12; Ti 2.36 -2.82 12.94; Ti -2.40 -2.82 12.94; Si 2.31 -2.87 -12.95; Si -2.45 -2.87 -12.95; Si 4.75 0.70 12.94; Ti 4.65 0.55 -13.12; Si 0.05 -1.71 14.06; Ti -1.22 3.40 -13.75; Si 2.37 -0.62 -14.09; Si -2.39 -0.62 -14.09; Si 1.13 2.50 14.24; Ti 3.54 3.40 -13.75; Si -4.71 -1.71 14.06; Si 5.89 2.50 14.24"}, "run_times": ["relaxations with the learned potential PET-MAD, which propose the guest's sites, 3 runs (96 to 144 atoms): 78 to 251 s each on 16 vCPUs (AMD EPYC, Intel Xeon).", "r²SCAN relaxation, 20 runs (96 to 144 atoms): 70 to 1,139 s each on 8 vCPUs (AMD EPYC, Intel Xeon).", "r²SCAN single point, with a search for lower electronic states, in the DFT code, 2 runs (96 atoms): 284 to 501 s each on 8 vCPUs (AMD EPYC, Intel Xeon).", "PBEsol stresses of the perfect crystal, for its lattice, in the DFT code (6 atoms): 76 s on 16 vCPUs (AMD EPYC).", "PBEsol single point, with a search for lower electronic states, in the DFT code, 2 runs (96 atoms): 220 to 412 s each on 8 vCPUs (AMD EPYC, Intel Xeon).", "RPBE stresses of the perfect crystal, for its lattice, in the DFT code (6 atoms): 59 s on 16 vCPUs (AMD EPYC).", "RPBE single point, with a search for lower electronic states, in the DFT code, 2 runs (96 atoms): 164 to 167 s each on 8 vCPUs (AMD EPYC, Intel Xeon).", "r²SCAN single point, with a search for lower electronic states, in the DFT code (144 atoms): 31 s on one H200.", "r²SCAN single point, with a search for lower electronic states, in the DFT code, 8 runs (144 atoms): 335 to 847 s each on 16 vCPUs (AMD EPYC, AMD EPYC 9755, Intel Xeon, Intel Xeon Platinum 8488C).", "PBEsol single point, with a search for lower electronic states, in the DFT code, 2 runs (144 atoms): 284 to 606 s each on 16 vCPUs (AMD EPYC 9755, Intel Xeon).", "PBEsol single point, with a search for lower electronic states, in the DFT code (144 atoms): 20 s on one H200.", "RPBE single point, with a search for lower electronic states, in the DFT code, 2 runs (144 atoms): 358 to 633 s each on 16 vCPUs (Intel Xeon).", "RPBE single point, with a search for lower electronic states, in the DFT code, 2 runs (144 atoms): 18 to 22 s each on one H200.", "r²SCAN single point, with a search for lower electronic states, in the DFT code (144 atoms): 60 s on one H100.", "PBEsol single point, with a search for lower electronic states, in the DFT code (144 atoms): 24 s on one H100."]}